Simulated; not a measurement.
{"formula": "Rb2AlPu3O12", "space_group": "C2/m", "property": "magnetic ground state among collinear orders", "method": {"name": "r²SCAN+U (U = 1 eV on Pu)", "program": "dft", "known_error": "Our tests don't give its error for the magnetic order of a compound of Np or Pu, and it can choose the wrong order, or give one to a crystal that really has none."}, "notes": ["The moments are spins alone, and a site's is that within a sphere whose radius is about 0.4 of its atom's shortest bond.", "A label such as Pu2 counts that element's sites, in the structure's order.", "The values with spin–orbit coupling rest on a further run, with no atom moved and the spins started along c. All the others leave it out. A small change in an actinide's spin doesn't show that the coupling matters little.", "The moments on plutonium are the spins alone, without the orbital moment, which opposes the spin and is usually as large or larger. The real moments on plutonium, and their order, may be quite different, or they may vanish.", "With spin–orbit coupling a gap in r²SCAN+U is usually too narrow, so it needn't be nearer the real one than the gap without.", "With a U, an order of the f orbitals can distort a crystal far more than it really does."], "caution": "Some of these results are doubtful; see the notes after them.", "values": {"magnetic_order": "antiferromagnetic", "kind_of_order_is_decided_in_this_method": true, "net_moment_μB_per_formula_unit": 0.0, "site_moments_μB": {"Pu2": [1.94, -1.94], "Pu1": [1.27, -1.27], "O3": [0.12, -0.12], "O1": [0.07, -0.07], "O4": [0.11, -0.11], "O2": [0.16, -0.16]}, "with_spin_orbit": {"sizes_of_spin_moments_μB": {"Pu": {"from": 1.18, "to": 1.77}, "O": 0.09}}, "without_it_on_the_same_k_points": {"sizes_of_spin_moments_μB": {"Pu": {"from": 1.27, "to": 1.95}, "O": 0.11}}, "list_of_orders": [{"order": "the ground state's order (spins opposed in none of the Pu2–Pu2 pairs at 3.89 Å, none of the Pu1–Pu2 pairs at 3.90 Å and all of the Pu2–Pu2 pairs at 6.04 Å)", "energy_meV_per_magnetic_atom": -3.7}, {"order": "spins opposed in none of the Pu2–Pu2 pairs at 3.89 Å, all of the Pu1–Pu2 pairs at 3.90 Å and none of the Pu2–Pu2 pairs at 6.04 Å", "energy_meV_per_magnetic_atom": -2.0}, {"order": "spins opposed in none of the Pu2–Pu2 pairs at 3.89 Å, half of the Pu1–Pu2 pairs at 3.90 Å and all of the Pu2–Pu2 pairs at 6.04 Å", "energy_meV_per_magnetic_atom": -1.5}, {"order": "parallel spins", "energy_meV_per_magnetic_atom": 0}, {"order": "spins opposed in all of the Pu2–Pu2 pairs at 3.89 Å, half of the Pu1–Pu2 pairs at 3.90 Å and all of the Pu2–Pu2 pairs at 6.04 Å", "energy_meV_per_magnetic_atom": 18.9}]}, "structure": {"cell": {"a": 12.086, "b": 7.772, "c": 7.271, "beta": 119.87}, "sites": [["Rb", "4i", 0.3609, 0, 0.6125], ["Al", "2a", 0, 0, 0], ["Pu", "2c", 0, 0, 0.5], ["Pu", "4e", 0.25, 0.25, 0], ["O", "4i", 0.053, 0, 0.2882], ["O", "4i", 0.3278, 0, 0.0664], ["O", "8j", 0.1225, 0.1765, 0.0588], ["O", "8j", 0.1315, 0.1841, 0.6616]], "relaxed_in": "r²SCAN+U (U = 1 eV on Pu)", "starting_structure": "a calculated one from the Alexandria database"}, "ground_state": {"method": "r²SCAN+U", "program": "dft", "energy_above_hull_meV_per_atom": 115}, "notes_on_the_results": {"notes": ["By their coarse meshes of k-points, the list's energies can be several meV off.", "The crystal's relaxation began in space group R-3m with 18 atoms in the primitive cell, and didn't keep that symmetry.", "Spins are parallel out to 3.90 Å, and opposed in all of the Pu2–Pu2 pairs at 6.04 Å and in all of the Pu1–Pu2 pairs at 6.09 Å.", "This is the lowest state found from 11 collinear starts. The list's distances and energies, per Pu, are from rougher runs with fewer k-points, on the structure relaxed from parallel spins. With the two compared states relaxed and with the full k-points, this state lies 3.7 meV per Pu below parallel spins. The list leaves out further states, from −1.4 up.", "The electrons with a U may settle in several states, and this is the lowest that a search found in this cell. The orbitals with a U have less symmetry than the starting structure, and the atoms were free to follow. A run that starts from free atoms' orbitals, with high parallel spins, ends instead in a metal. That lies 7 meV per atom above the lowest state that a search of the orbitals finds, with both on a starting guess that a learned potential had relaxed and DFT hadn't.", "The ground state's band edges weren't searched for again with spin–orbit coupling, so its gap with that may be too wide."]}}